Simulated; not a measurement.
{"formula": "Cd2B2O5", "space_group": "P-1", "property": "point defect", "of": {"defect": "interstitial O"}, "method": {"name": "DD-RSH-CAM supercell at one k-point, with the atoms held where r²SCAN left them after a search in PBEsol, and corrected for its size", "program": "VASP 6.6.1, with our DFT code for the band gap and the permittivities, and pydefect 0.10.1 for the correction"}, "notes": ["Charges from +2 to −2 were calculated, in a supercell of 90 atoms whose images lie 9.5 Å apart. There, at one mean-value k-point, away from Γ, VASP relaxed 16 defect structures with PBEsol, and then, with r²SCAN, the best at each charge that the defect held. A relaxation stops, often at its first step in the second functional, once it is predicted to gain under 4 meV more in the first or 8 meV in the second, and that gain is counted. One that runs out of steps may have up to 50 meV left. The size correction (after Kumagai and Oba) uses a static permittivity of 7.3 to 11.0 by axis.", "Each charge's spin was chosen at a k-point that splits degenerate levels, and in PBEsol unless another came close there, so a higher one may be the true one. Only its likeliest places were calculated, so a lower one may have been missed. Only the nearest neighbours are listed, so longer bonds may be left out.", "The remaining notes are on the crystal's structure and ground state.", "The gap in r²SCAN is typically 20 to 30% too narrow, by our tests."], "caution": "Some of these results are doubtful; see the notes after them.", "structure": {"cell": {"a": 3.45, "b": 6.372, "c": 9.965, "alpha": 105.72, "beta": 90.78, "gamma": 91.82}, "sites": [["Cd", "2i", 0.2257, 0.3473, 0.0924], ["Cd", "2i", 0.2495, 0.7764, 0.6255], ["B", "2i", 0.3227, 0.8745, 0.1813], ["B", "2i", 0.3284, 0.3274, 0.656], ["O", "2i", 0.2007, 0.0802, 0.1981], ["O", "2i", 0.2569, 0.2922, 0.5177], ["O", "2i", 0.2713, 0.705, 0.0645], ["O", "2i", 0.2737, 0.524, 0.7495], ["O", "2i", 0.4767, 0.1527, 0.6999]], "relaxed_in": "r²SCAN", "starting_structure": "a measured one from the Crystallography Open Database"}, "values": {"host_band_gap_eV": 6.27, "stable_charges": [1, 0, -2], "transition_levels": [{"charges": "+1/0", "above_valence_band_eV": 2.27, "below_conduction_band_eV": 4.0}, {"charges": "0/-2", "above_valence_band_eV": 3.51, "below_conduction_band_eV": 2.75}]}, "ground_state": {"method": "r²SCAN", "program": "our DFT code", "energy_above_hull_meV_per_atom": 0, "magnetic_order": "none"}, "notes_on_the_results": {"notes": ["VASP then ran DD-RSH-CAM on five of the defect's structures and on the perfect cell, with the atoms held. Those are the states that were stable in r²SCAN or might become so, and the hybrid hasn't tested any other charge. The valence-band top is the perfect cell's highest level, moved by r²SCAN's step from its k-point to the true top, and the gap of 6.3 eV is DD-RSH-CAM's by our DFT code. DD-RSH-CAM's share of exact exchange falls from 100% at short range to 31% at long range, which is the inverse of the crystal's electronic permittivity, and is half way between at 0.3 Å.", "As the Fermi level rises through the gap, the defect's charge goes from +1 to 0, then −2. (+1/0) lies 2.27 eV above the valence-band top and 4.00 eV below the conduction-band bottom. (0/−2) lies 3.51 eV above the valence-band top and 2.75 eV below the conduction-band bottom. It takes more than one electron at once (negative U), and there the charge −1 lies 0.54 eV higher.", "Counting from the valence-band top, the study from r²SCAN's energies, in HSE06's gap of 4.4 eV, has (+1/0) at 0.94 eV; (0/−1) at 1.95 eV; (−1/−2) at 1.96 eV. That puts (+1/0) 3.42 eV, (0/−1) 2.41 eV and (−1/−2) 2.40 eV below HSE06's conduction-band bottom. That study's energy at a charge of −1 isn't plain r²SCAN's, whose self-interaction tends to spread a carrier. The trapped hole's energy is taken from its orbital, as calculated in the same structure without that carrier.", "At a charge of −2, it has 3 B at 1.53 to 1.61 Å, and one O atom has moved 1.0 Å away from it. At a charge of 0, it has 1 O at 1.48 Å. At a charge of +1, with one unpaired electron and 75% of the atoms' spin on one O, it has 1 O at 1.38 Å.", "At a charge of +1, DD-RSH-CAM leaves a force of 3.0 eV/Å, net of any in the perfect cell, on an atom, so that state might gain up to some tenths of an eV by relaxing. With self-interaction taken out, the study in r²SCAN traps a hole 1.96 eV from the valence-band top, at a charge of −1. Methods can differ by half an eV or more on such a carrier, even on one structure.", "In the study in r²SCAN, the last hole at a charge of +1 is bound hardly more deeply, if at all, than one that traps itself in the perfect crystal, which gains 0.81 eV with its self-interaction avoided. So it may belong or pass to the host, and that charge may not be stable. In our tests on nine oxides of Zn, Cd or main-group metals, DD-RSH-CAM's gap was always wider than the measured one, by 0.7 eV on average. So this gap may be too wide, and levels may lie nearer one edge or both than is given."], "on_the_method": {"known_error": "This sort of defect wasn't checked systematically, but donors' levels deeper than 0.1 eV were 0.4 eV from measured ones on average, and anion vacancies' 0.2 eV."}}, "run_times": {"this_property": ["Our DFT code, r²SCAN DFPT permittivity and Born charges with their ground state (18 atoms, 48 k-points, further k-points of its own for the field's response): 27 s on 16 vCPUs (AMD EPYC).", "Our DFT code, RPA@r²SCAN dielectric matrix at one q-point with its ground state (18 atoms, 4 k-points, 879 empty bands, 150 eV screening cutoff): 11 s on 16 vCPUs (AMD EPYC).", "Our DFT code, DD-RSH-CAM single point (18 atoms, 30 k-points): 2.3 min on 16 vCPUs (Intel Xeon).", "Our DFT code, DD-RSH-CAM's screened stand-in single point with band energies (18 atoms, 30 k-points, bands at 1 k-point): 57 s on 16 vCPUs (Intel Xeon).", "Our DFT code, r²SCAN single point (18 atoms, 48 k-points): 14 s on 4 vCPUs (Intel Xeon 6975P-C).", "Our DFT code, HSE06 single point with band energies (18 atoms, 30 k-points, bands at 1 k-point): 91 s on 16 vCPUs (Intel Xeon).", "Our DFT code, r²SCAN single point with band energies (18 atoms, 96 k-points, bands at 4 k-points): 32 s on 4 vCPUs (Intel Xeon 6975P-C).", "Our DFT code, r²SCAN DFPT Γ-point phonons, permittivity and Born charges with their ground state (18 atoms, 48 k-points, further k-points of its own for the field's response): 6 s on one H100 GPU.", "pydefect, finite-size charge corrections, 28 runs: 1 to 5 s each on 4 vCPUs, summing to 74 s.", "Its runs, timed or not, include those on the perfect crystal, and the semilocal search for the defect's structures."]}}